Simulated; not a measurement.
{"formula": "Ni9Pt2Cu", "space_group": "P4/mmm", "property": "orbital make-up of the electronic states", "method": {"name": "r²SCAN, with Löwdin's projections of the states", "program": "our DFT code", "known_error": "In our tests on 61 crystals, our DFT code and VASP agreed within 0.05 eV on a centre and 1 point on a share nine times in ten, but another choice of orbitals often changes a share by 10 to 60% of itself, and typically moves a centre by 0.1 eV, or by 0.3 for an early metal's d and 0.7 for a metal's p."}, "notes": ["Our DFT code projects the states on free atoms' orbitals, made orthogonal by Löwdin's method, and our own script averages over energy, so counts and shares are approximate.", "A shell's centre is the mean energy of the middle 80% of its filled states, over all its element's atoms, and its marks are the means around their 10% and 90% points. Its count includes its share of the bonds, so a formally empty shell has one too.", "Energies are from the Fermi level, and states are counted down to −12 eV. A shell may have gaps between its marks, so its centre is a mean and needn't be a level. Weight in a distant band can pull a mark far out, and the centre too.", "Densities of states are of both spins, and are converged to about 5%, except beside narrow peaks and in dips. Those at the Fermi level are averaged over about 0.1 eV, so beside a steep edge they take in its tail.", "The rest of the states lies in shells that aren't named, such as most elements' outer s, or in no orbital, as between the atoms. Most metals' empty p shells aren't projected on, so their neighbours' counts and shares take in part of that weight.", "These states are calculated without spin–orbit coupling, which would split Pt 5d.", "The remaining notes are on the crystal's structure and ground state.", "r²SCAN can give a metal moments that are too large, or that the real one lacks, and can choose the wrong order."], "values": {"filled_shells": {"Ni 3d": {"electrons_per_atom": 8.8, "centre_eV": -2.15, "lower_mark_eV": -4.3, "upper_mark_eV": -0.7}, "Pt 5d": {"electrons_per_atom": 9.0, "centre_eV": -4.07, "lower_mark_eV": -5.9, "upper_mark_eV": -1.1}, "Cu 3d": {"electrons_per_atom": 9.7, "centre_eV": -3.03, "lower_mark_eV": -4.4, "upper_mark_eV": -1.3}}, "states_at_the_fermi_level_per_eV_per_atom": 1.1, "mean_states_per_eV_per_atom_in_ranges_from_the_fermi_level": {"−1.5 to 0 eV": 1.8, "−0.3 to 0 eV": 1.08, "0 to 0.3 eV": 1.21, "0 to 1.5 eV": 0.62}, "shares_at_the_fermi_level_percent": {"Ni 3d": 81, "Pt 5d": 9, "Cu 3d": 2, "the rest": 9}, "states_at_the_fermi_level_per_eV_per_atom_of_its_element": {"Ni 3d": 1.18, "Pt 5d": 0.57, "Cu 3d": 0.26}}, "structure": {"cell": {"a": 3.6, "c": 10.646}, "sites": [["Ni", "1a", 0, 0, 0], ["Ni", "2e", 0, 0.5, 0.5], ["Ni", "2g", 0, 0, 0.3293], ["Ni", "4i", 0, 0.5, 0.1588], ["Pt", "2h", 0.5, 0.5, 0.3285], ["Cu", "1c", 0.5, 0.5, 0]], "relaxed_in": "r²SCAN", "starting_structure": "a calculated one from the Alexandria database"}, "ground_state": {"method": "r²SCAN", "program": "our DFT code", "energy_above_hull_meV_per_atom": 29, "magnetic_order": "ferromagnetic"}, "notes_on_the_results": {"notes": ["Within 1.5 eV of the Fermi level the density of states, per eV and atom and averaged over about 0.1 eV, is highest (2.73) at −1.10 eV. Within 1.5 eV of the Fermi level it is lowest (0.27) at the upper end of that range."]}, "run_times": {"this_property": ["Our DFT code, r²SCAN single point with density of states (12 atoms, 400 k-points, 2,268-point k-mesh for the density of states, spin-polarised): 1.7 min on 16 vCPUs (Intel Xeon)."]}}